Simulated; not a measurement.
{"film": "amorphous InGaZnO₄ (cooled at 270 K/ps)", "defect": "two H in an oxygen vacancy", "method": "Plane-wave PAW DFT in VASP 6.6.1, with the potentials In_d, Ga_d_GW, Zn, O and H, at 450 eV, in a periodic amorphous cell of about 72 metal atoms, made self-consistent at the one k-point (¼, ¼, ¼). Each run begins with a rough one in PBEsol, which in a charged cell gives a BRMIX warning, as it starts from neutral atoms. Every run is a single point at a structure that r²SCAN relaxed in our DFT code, in a cell that a learned potential had quenched. A defect's structure is a minimum from a search about one site. It needn't be the lowest there, nor its charge the stable one. The cell has one defect for about 100 O, and a uniform background cancels any charge. Its O are matched to the perfect film's by the least movement, which also names any vacant site, and a distance from the defect is from the nearest of that site and its H. r²SCAN and LAK are meta-GGAs, and HSE06 is a screened hybrid. A quadrupole coupling, as NMR sees it, is C_Q = eQV_zz/h, where V_zz is the largest principal value in size of the electric field gradient at the nucleus, with the atoms at rest and no spin. η is that tensor's asymmetry, from 0 to 1, and near 1 the sign of C_Q means little. Q is 2.85783 for ²H, −25.58 for ¹⁷O, 772 for ¹¹⁵In, 107 for ⁷¹Ga and 122 for ⁶⁷Zn, in mb (Pyykkö, Mol. Phys. 116, 1328, 2018), the last good to 8%. The cores are frozen, so their polarisation is left out. The atoms described are any H, any hydroxyl's O, the nearest metal to any H on metal and, where electrons are trapped, the nearby metal or pair of metals whose spheres gain most s electrons in r²SCAN. Beside an H, those must also match the metals that hold the electrons in our DFT code. If that leaves no O or no metal, the most changed one is added, which is that within 4 Å whose 1s level the defect moves most, up or down. In, Ga and Zn count as bonded to O within 2.65, 2.35 and 2.5 Å, and to H within 2.45, 2.2 and 2.25, and H to O within 1.3.", "film's_making": "The film is modelled by 8 cubic, periodic and stoichiometric cells of 168 atoms, with no surface and no hydrogen of their own. A learned potential cooled each from a melt, at 270 K/ps from 1,900 to 700 K, at no pressure. r²SCAN relaxed the cells to zero pressure, though a cube keeps a shear stress of about 1 GPa, and aged them: it put a vacancy (neutral, and +2) or a proton at each O, or a hydride beside each metal atom, relaxed, undid that and relaxed again, and kept any form that was over 0.04 eV lower with no O–O or metal–metal bond. A wider search can still find lower ones. A sputtered or ALD film isn't made so, and its structure may differ.", "known_errors": "Against PySCF's r²SCAN with all electrons in 11 small molecules, the gradients at In, Ga and Zn were on average 10 to 12% too small with the usual potentials, and 2 to 4% with semicore ones, which free the next s and p shells. With either they were about 4% too small at O, and 3% too large at H. In four cells of amorphous InGaZnO₄, semicore potentials raised In's by 10%, Ga's by 9% and Zn's by 4%. No value here is corrected for that. In five defects' cells with the usual potentials, a cutoff of 600 eV or four k-points moved an element's in r²SCAN by under 1% on average. No larger cell was tried, and no second code has repeated a film.", "lab_check": "Against seven measured couplings of Zn, Ga and O in crystalline oxides and hydroxides, r²SCAN's median miss was 20%, which misses our bar of 15%, LAK's 20% and HSE06's 18%. r²SCAN's were 20 to 26% too small at three Ga, 43% at the one Zn, and up to 17% too large at three O. With semicore potentials, which we tried afterwards, its median miss was 18%. We found none at In or H, or in a film.", "series": "Quadrupole couplings: pairs of H in oxygen vacancies in amorphous InGaZnO₄ (cooled at 270 K/ps)", "cell": {"name": "cell 6, site 118", "atoms_with_no_defect": "In24 Ga24 Zn24 O96", "side_Å": 12.91, "film's_density_g/cm³": 5.75}, "charge": "+2", "hydrogen_is": "one H on metal and a hydroxyl", "metals_about_the_vacant_site_in_the_perfect_film": "In2Ga", "atoms_within_4_Å_of_the_defect_or_described_below,_by_their_numbers_in_this_cell,_xyz_in_Å": "the vacant site: -0.01 0.44 -0.35; H 167: 0.00 0.00 0.00; H 168: -1.75 2.47 0.46; O 163: -1.49 2.86 -0.41; Ga 27: 1.12 0.28 1.07; O 144: -2.46 1.78 2.14; In 19: -1.53 -1.00 -1.48; O 92: -0.74 -2.36 -0.20; Zn 55: -2.71 4.38 -0.92; O 126: 1.55 2.09 0.83; In 17: 0.58 3.38 -0.48; Zn 63: -4.24 2.54 1.50; O 96: -3.78 4.30 0.76; Zn 61: 1.64 1.09 -2.68; O 146: 0.46 2.49 -2.41; O 106: 0.79 -0.13 2.91; O 82: 2.44 -0.47 -1.96; O 159: -3.00 -0.68 0.28; Ga 31: -3.04 0.07 2.03; O 90: 2.87 -0.27 1.28; O 122: -2.69 0.60 -2.12; O 165: 0.43 4.84 1.10; O 155: -4.99 1.49 0.09; In 3: -1.76 2.27 -3.00; Ga 45: -4.12 0.28 -0.91; Zn 57: -3.22 4.91 2.57; Ga 41: -2.52 2.55 3.92; Zn 70: 3.41 -1.07 -0.41; O 112: -0.44 -1.56 -3.35; O 72: -2.09 -1.29 2.75; O 118: -1.74 4.29 3.70; In 18: -2.31 -2.67 1.18; O 121: -1.49 4.37 -2.75; Zn 66: 1.43 -1.83 -2.97; O 148: 1.69 -3.02 1.53; O 105: -4.28 3.31 3.35; Zn 62: -0.02 4.84 3.07", "nuclei": [{"nucleus": "²H of atom 167", "is": "an H on metal", "neighbours_(and_how_many_O_each_metal_has)": "Ga at 1.57 Å (3 O), In at 2.35 Å (5 O); nearest O at 2.48 and 2.73 Å", "C_Q_MHz": {"r²SCAN": 0.086, "LAK": 0.09, "HSE06": 0.088}, "η": {"r²SCAN": 0.02, "LAK": 0.02, "HSE06": 0.02}}, {"nucleus": "²H of atom 168", "is": "a hydroxyl's H", "neighbours_(and_how_many_O_each_metal_has)": "nearest O at 0.979 and 1.95 Å; its O has Zn at 2.01 Å (5 O), In at 2.14 Å (5 O)", "C_Q_MHz": {"r²SCAN": 0.252, "LAK": 0.252, "HSE06": 0.253}, "η": {"r²SCAN": 0.05, "LAK": 0.06, "HSE06": 0.05}}, {"nucleus": "¹⁷O of atom 163", "is": "a hydroxyl's O", "neighbours_(and_how_many_O_each_metal_has)": "Zn at 2.01 Å (5 O), In at 2.14 Å (5 O); H at 0.979 Å", "from_the_defect_Å": 0.98, "in_the_perfect_film": "Zn at 1.98 Å (5 O), Zn at 2.04 Å (4 O), In at 2.07 Å (5 O), In at 2.25 Å (6 O)", "moved_from_there_Å": 0.56, "in_the_perfect_film_in_r²SCAN": {"C_Q_MHz": -2.41, "η": 0.77}, "C_Q_MHz": {"r²SCAN": -5.66, "LAK": -5.83, "HSE06": -5.74}, "η": {"r²SCAN": 0.75, "LAK": 0.67, "HSE06": 0.78}}, {"nucleus": "⁷¹Ga of atom 27", "is": "the nearest metal to an H on metal", "neighbours": "O at 1.85, 1.87 and 1.92 Å; H at 1.57 Å; nearest metal Zn at 3.04 Å", "from_the_defect_Å": 1.57, "in_the_perfect_film": "O at 1.82, 1.85, 1.90 and 1.91 Å; nearest metal In at 3.04 Å", "moved_from_there_Å": 0.15, "in_the_perfect_film_in_r²SCAN": {"C_Q_MHz": -24.5, "η": 0.27}, "C_Q_MHz": {"r²SCAN": -27.9, "LAK": -27.5, "HSE06": -28.7}, "η": {"r²SCAN": 0.55, "LAK": 0.55, "HSE06": 0.53}}], "other_atoms_within_4_Å": {"columns": "the atom (and its neighbours), its distance from the defect in Å, C_Q in MHz in the perfect film in r²SCAN, the same here in r²SCAN, LAK and HSE06, and η here in r²SCAN", "rows": ["O 144 (Ga2Zn) 1.95 4.17 3.25 3.04 3.34 0.94", "In 19 (5 O and 1 H, was 6 O) 2.35 275 -320 -317 -340 0.55", "O 92 (In3) 2.48 4.62 5.23 4.87 5.43 0.10", "Zn 55 (5 O) 2.53 -6.1 12.5 12.7 12.5 0.37", "O 126 (In2Ga, was In3Ga) 2.55 2.21 4.24 3.90 4.53 0.44", "In 17 (5 O) 2.67 -283 162 162 173 0.96", "Zn 63 (4 O) 2.70 18.5 24.6 25.0 25.0 0.73", "O 96 (Zn4) 2.74 -1.60 -1.94 -1.96 -1.91 0.76", "Zn 61 (3 O) 2.93 48.5 52.1 52.8 53.1 0.44", "O 146 (In3Zn) 2.96 2.39 2.28 2.10 2.38 0.64", "O 106 (In3Ga) 3.02 -2.69 3.30 3.14 3.42 0.39", "O 82 (InZn3) 3.07 2.70 3.01 2.83 3.03 0.48", "O 159 (In2Ga2) 3.09 3.53 3.63 3.32 3.85 0.39", "Ga 31 (4 O) 3.15 18.4 -16.8 -16.7 -17.6 0.96", "O 90 (In2GaZn) 3.15 2.10 -2.07 -2.13 2.07 0.92", "O 122 (In2Ga, was In3Ga) 3.22 -2.46 4.17 3.83 4.38 0.44", "O 165 (InZn3) 3.28 -3.46 -2.99 -2.77 -3.18 0.33", "O 155 (InGaZn) 3.40 4.36 4.08 3.85 4.16 0.92", "In 3 (5 O, was 6 O) 3.46 147 206 204 218 0.63", "Ga 45 (4 O) 3.50 21.0 22.2 22.1 23.2 0.53", "Zn 57 (4 O) 3.55 24.5 28.5 29.1 28.9 0.52", "Ga 41 (5 O) 3.55 -15.4 7.1 7.2 7.4 0.62", "Zn 70 (4 O) 3.59 24.9 23.6 24.1 24.1 0.46", "O 112 (InGaZn2) 3.63 -3.21 -2.93 -2.82 -3.05 0.37", "O 72 (In2Ga) 3.69 5.46 5.62 5.17 5.89 0.32", "O 118 (GaZn2) 3.72 -2.99 3.92 3.65 4.06 0.76", "In 18 (5 O) 3.73 214 253 248 268 0.68", "O 121 (In2Zn2) 3.73 4.62 5.24 4.88 5.51 0.47", "Zn 66 (4 O) 3.75 -14.8 -12.6 -12.8 -12.9 0.83", "O 148 (In3) 3.78 4.10 3.90 3.51 4.16 0.14", "O 105 (GaZn3, was GaZn2) 3.93 5.38 -3.07 -2.89 -3.17 0.12", "Zn 62 (4 O) 3.93 18.8 19.4 19.7 19.9 0.78"]}, "run_times": ["r²SCAN ground state, with core levels and field gradients, in VASP, 2 runs (168 to 169 atoms): 668 to 670 s each on 16 vCPUs (Intel Xeon).", "LAK ground state, with core levels and field gradients, in VASP (169 atoms): 737 s on 16 vCPUs (Intel Xeon).", "HSE06 ground state, with core levels and field gradients, in VASP (169 atoms): 3,742 s on 16 vCPUs (Intel Xeon)."]}